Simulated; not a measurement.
{"formula": "NaBi", "space_group": "P4/mmm", "property": "Bader charges", "method": {"name": "r²SCAN+rVV10, with Bader's analysis of the density", "program": "our DFT code", "known_error": "In our tests on over 100 crystals, our DFT code's and VASP's mean charges of an element differed by 0.01 e in the median, and by about 0.3 e at most, in perchlorates, where our DFT code's match a calculation with all the electrons."}, "notes": ["A Bader charge is not an oxidation state: in a salt it's usually smaller, and in an alloy it also counts how the atoms share the space.", "Our own script averages the atoms' charges, and gives any maximum of the density on a bond between two like atoms of a non-metal or metalloid to those atoms.", "Electrons between the atoms, as in an electride, count as an atom's unless the density has a maximum there.", "The values leave out spin–orbit coupling."], "caution": "The crystal's structure or ground state is in some doubt; see the notes after the results.", "values": {"mean_charges_e": {"Na": 0.81, "Bi": -0.81}, "mean_basin_volumes_Å3": {"Na": 10.1, "Bi": 45.3}}, "structure": {"cell": {"a": 3.388, "c": 4.833}, "sites": [["Na", "1a", 0, 0, 0], ["Bi", "1d", 0.5, 0.5, 0.5]], "relaxed_in": "r²SCAN+rVV10", "starting_structure": "a calculated one from the Materials Project"}, "ground_state": {"method": "r²SCAN+rVV10", "program": "our DFT code", "energy_above_hull_meV_per_atom": 0, "magnetic_order": "none"}, "notes_on_the_results": {"notes": ["The remaining notes are on the crystal's structure and ground state.", "Learned potentials relaxed some other structures of this formula and put them higher, and DFT didn't calculate them, so one may still be lower."]}, "run_times": {"this_property": ["Our DFT code, r²SCAN+rVV10 single point with Bader charges (2 atoms, 3,872 k-points): 10 s on 4 vCPUs (AMD EPYC)."]}}